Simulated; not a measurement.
{"formula": "Ag4AlSn", "space_group": "P4/mmm", "property": "electric field gradients and quadrupole couplings", "method": {"name": "r²SCAN", "program": "dft", "known_error": "In our tests on 74 crystals, 83 quadrupole couplings of various elements lay typically 10% from the measured ones, and within 25% four times in five, though small ones can be far off."}, "notes": ["The gradients are for atoms at rest. Vzz is the tensor's principal value of largest size. A coupling is the size of eQVzz/h, for the isotope's tabulated quadrupole moment Q (Stone, IAEA, INDC(NDS)-0833, 2021). A site's number counts its element's sites in the structure's order.", "Spin–orbit coupling is left out, which can move the gradients at and beside Sn. In our tests it moved some heavy elements' by next to nothing, and Bi's in Bi₂Se₃ by over half.", "The remaining notes are on the crystal's structure and ground state.", "r²SCAN puts grey tin, the reference for Sn, about 0.1 eV per atom too far below white tin, the metal (against the real difference in Mehl et al., arXiv:2010.07168). So a metal's formation energy can be about 0.1 eV too high for each Sn atom, as our fit to measured intermetallics also finds, with a wide scatter. That changes its energy above the hull only where elemental Sn is a competing phase."], "caution": "Some of these results are doubtful; see the notes after them.", "structure": {"cell": {"a": 3.172, "c": 10.86}, "sites": [["Ag", "2g", 0, 0, 0.3076], ["Ag", "2h", 0.5, 0.5, 0.14], ["Al", "1a", 0, 0, 0], ["Sn", "1d", 0.5, 0.5, 0.5]], "relaxed_in": "r²SCAN", "starting_structure": "a calculated one from the Alexandria database"}, "values": {"sites": {"Ag1": {"Vzz_1e21_V_per_m2": -1.11, "asymmetry": 0.0}, "Ag2": {"Vzz_1e21_V_per_m2": 0.92, "asymmetry": 0.0}, "Al": {"Vzz_1e21_V_per_m2": 0.09, "asymmetry": 0.0, "Vzz_axis": "along c", "isotope": "27Al", "quadrupole_coupling_size_MHz": 0.325, "highest_NQR_line_MHz": 0.097}, "Sn": {"Vzz_1e21_V_per_m2": -3.14, "asymmetry": 0.0}}}, "ground_state": {"method": "r²SCAN", "program": "dft", "energy_above_hull_meV_per_atom": 92, "magnetic_order": "none"}, "notes_on_the_results": {"notes": ["At Al, a coarser mesh of k-points changes the gradient by 31%.", "By Löwdin's projections, Al's p orbital along the axis of Vzz holds 0.99 electrons, and the two across it 0.86 each on average. These counts move charge from anions to cations, so they compare only between sites with like neighbours, and to about 0.03 electron. In our tests an imbalance of under 0.2 electron followed the gradient poorly.", "At Ag1, Ag2 and Sn, a coarser mesh of k-points may change the gradient by up to a quarter, or by 0.04 × 10²¹ V/m² where it is small."]}, "run_times": {"this_property": ["r²SCAN single point with electric field gradients (6 atoms, 3,610 k-points): 11 s on 16 vCPUs (AMD EPYC).", "r²SCAN single point with electric field gradients (6 atoms, 1,568 k-points): 17 s on 4 vCPUs (AMD EPYC).", "r²SCAN single point (6 atoms, 768 k-points): 14 s on 4 vCPUs (AMD EPYC).", "Together these used 5.0 vCPU-minutes."]}}